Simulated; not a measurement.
{"step": "SiH4* + I* → SiH3* + HI*", "covered_by": "I*, 8 in the cell, or 5.2 a nm²", "face": "NbSi₂(10-12)", "about": "Part of a network of reactions for the thermal atomic layer deposition of NbSi2 on itself. The slab was cut from the crystal at rev-vdW-DF2's lattice (a = 4.810, c = 6.607 Å), and is 7.6 Å thick, with its lowest 52% of atoms held and Si outermost. In rev-vdW-DF2 it had the lowest surface energy, by only 1 to 3%, of 24 endings of 6 low-index faces that aren't polar, each in its smallest cell, at chemical potentials midway between those of the film's equilibria with its two neighbouring solids. In rev-vdW-DF2's tests of this slab with Cl, CO and an adatom, a finer k-mesh than the energies' moved an energy of adsorption by up to 0.006 eV (0.5%), a wider cell (where the site was the same) by 0.01 eV (1.0%), and more held layers by 0.03 eV (2.5%), where the percentages are of those energies' mean size.", "method": "Plane-wave PAW DFT in our DFT code. rev-vdW-DF2 made the structures and vibrations, from starts that learned potentials proposed, and r²SCAN+rVV10, optB88-vdW and RPBE are single points on those structures. optB88-vdW is close kin to rev-vdW-DF2, so their agreement shows little. RPBE has no dispersion, so it binds large fragments too weakly, to the slab and to each other. A star marks what is adsorbed. Energies are electronic, with no zero-point energy unless they say so. PET-MAD ran with D3 dispersion. The slab is Nb27Si60, with its lowest 45 atoms held, in a cell of 1.53 nm² by 25 Å, with a dipole correction. Its k-mesh is 2×2 shifted for structures and 3×3 shifted for energies, which are extrapolated from a Gaussian smearing of 0.2 eV. Each energy had a search for lower electronic states. rev-vdW-DF2's also tested for a magnet, and the other methods have spin only where it found one. In a bond or a structure the slab's atoms are marked (s) and the layer's (l), and z is from the slab's highest atom under the layer alone. Atoms count as bonded within 1.22 times the sum of their covalent radii plus 0.1 Å, and hollows of different stacking aren't told apart. Wavenumbers are with the slab held still, so by the reduced mass the stretch of a bond to one of its atoms is too low, by up to about half where that atom is much the lighter. The layer is held still too, so the stretch of a heavy atom's bond to one of its light atoms can be several times too low. The layer's copies are spectators, and whatever the equation names is added to them. Every structure has that same count, which stay whole on the slab but are arranged anew, and its energy is taken against the layer alone, as its own search arranged it, which needn't be the lowest way. What is added can squeeze the spectators into the rest of a small cell, which can cost more than on a wide face at this coverage. Only a metal atom that is added, bare or in a complex, may bond to spectators, and not if one of its ligands is their like. Any other bond to one counts as another species, and so as another step. Whether such a layer would form, or last at a process's temperature, isn't tested here. Each reactant and product is at its lowest found, in a cell of its own with the whole layer. But SiH4* was sought by landing the free molecule, so a lower form may lie behind a barrier. A path may pass through such a form, and the values still count from the given one.", "the_layer_alone_in_rev-vdW-DF2": {"copies_by_their_bonds": {"I to 1 Nb and 1 Si": 6, "I to 1 Si": 2}}, "search": "The learned potential PET-MAD began 18 scans and 40 guesses with the bonds half made, tried tops in 80 further arrangements of the spectators, and refined the lowest. DFT tried 3 of its lowest paths, and a lower one may exist. Moves between sites, of the spectators too, are taken to be faster than the step.", "known_errors": ["Against 15 barriers of small molecules on Ru, Rh, Ir and NiAl, derived from measurements (three are those of functionals that match molecular beams, one of them RPBE), the mean absolute error was 0.41 eV (46% of the mean size) in rev-vdW-DF2, 0.50 (55%) in r²SCAN+rVV10, 0.35 (39%) in optB88-vdW and 0.16 (18%) in RPBE. On average rev-vdW-DF2 put the 7 from the gas 0.56 eV (77%) too low, the 5 splittings on the surface 0.29 eV (31%) too low and the 3 recombinations 0.28 eV (22%) too high. In rev-vdW-DF2, 29 differences between them of over 0.2 eV (0.87 on average) were 58% off, and 86% had the right sign. So rev-vdW-DF2 missed our pass mark (0.2 eV and 25%, with differences under 50% off and 85% right in sign). RPBE met it. Trends between faces are barely tested. No measured case had a halogen, a precursor or a large ligand, or was on Mo or a silicide.", "That check is of clean faces. Among spectators only two values were checked, water's binding among O on Ru and CO's barrier to burning among O on Rh (with 0.44 of a layer, against the measured 0.5), and the mean absolute error was 0.18 eV (20% of the mean size) in rev-vdW-DF2, 0.33 (37%) in r²SCAN+rVV10, 0.18 (21%) in optB88-vdW and 0.27 (30%) in RPBE. These are too few for a pass.", "A lower arrangement may exist. A fragment that is no step's reactant has seldom had such a start.", "Of 161 random states and tops on covered faces, a search twice as long from another seed found one lower by over 0.1 eV for 29 (18%), by 1.12 eV at most, and only a higher one for 25. It found one for 1 of the 2 that had none.", "In 14 random cases with no spin in the narrower cells, VASP's r²SCAN+rVV10 gave the saddles' heights over their two ends within 0.008 eV of this program's on average (1.0% of their mean size), and 0.04 eV at worst."], "outcome": "The top is a saddle that was converged on DFT's forces, with a negative curvature along its mode. DFT relaxations from its two sides gave the structures before and after it. Those could stop at 0.05 eV/Å, so either may be a shelf and no true minimum.", "top_above_the_reactants_eV": {"covered": {"rev-vdW-DF2": 2.24, "r²SCAN+rVV10": 2.47, "optB88-vdW": 2.29, "RPBE": 2.39, "range": "0.23 eV, 10% of their mean size (0.23 eV without RPBE)"}, "clean": {"r²SCAN+rVV10": 1.81, "optB88-vdW": 1.61, "RPBE": 1.56}}, "top_above_the_products_eV": {"covered": {"rev-vdW-DF2": 1.68, "r²SCAN+rVV10": 1.85, "optB88-vdW": 1.77, "RPBE": 1.9, "range": "0.22 eV, 12% of their mean size (0.17 eV without RPBE)"}, "clean": {"r²SCAN+rVV10": 0.47, "optB88-vdW": 0.46, "RPBE": 0.43}}, "reaction_energy_eV": {"covered": {"rev-vdW-DF2": 0.55, "r²SCAN+rVV10": 0.62, "optB88-vdW": 0.52, "RPBE": 0.5, "range": "0.12 eV, 22% of their mean size (0.10 eV without RPBE)", "signs": "agree"}, "clean": {"rev-vdW-DF2": 1.25, "r²SCAN+rVV10": 1.34, "optB88-vdW": 1.15, "RPBE": 1.13}}, "rise_of_the_top_from_the_clean_face_eV": {"r²SCAN+rVV10": 1.52, "optB88-vdW": 1.28, "RPBE": 1.69, "signs": "agree"}, "rates": {"about": "By transition-state theory, at kT/h over the highest in free energy of the top and the two sides, with no tunnelling, diffusion or count of equivalent paths. Where two fragments meet, a constant is per site, and is to be multiplied by both coverages. The adsorbate's atoms vibrate harmonically on a rigid slab, with imaginary modes and those under 50 cm⁻¹ raised to that, which understates the entropy of what is loosely bound. They leave out the layer's own vibrations and the entropy of its arrangements.", "°C": [200, 300, 400], "forward": {"rev-vdW-DF2_zero_point_change_to_the_top_eV": -0.04, "rev-vdW-DF2_prefactor_over_the_top_at_300_°C_per_s": "6.6e+12", "log10_rate_constant_per_s": {"rev-vdW-DF2": [-10.7, -6.6, -3.6], "r²SCAN+rVV10": [-13.1, -8.6, -5.4], "optB88-vdW": [-11.2, -7.0, -4.0], "RPBE": [-12.3, -7.9, -4.8], "range": [2.4, 2.0, 1.8], "range_without_RPBE": [2.4, 2.0, 1.8]}}, "backward": {"rev-vdW-DF2_zero_point_change_to_the_top_eV": -0.03, "rev-vdW-DF2_prefactor_over_the_top_at_300_°C_per_s": "2.2e+12", "log10_rate_constant_per_s": {"rev-vdW-DF2": [-5.3, -2.2, 0.0], "r²SCAN+rVV10": [-7.1, -3.7, -1.3], "optB88-vdW": [-6.2, -3.0, -0.7], "RPBE": [-7.6, -4.1, -1.6], "range": [2.3, 1.9, 1.6], "range_without_RPBE": [1.8, 1.5, 1.3]}}}, "in_rev-vdW-DF2": {"apart": {"SiH4*": "Si to 1 Nb and 1 Si; H to 1 Nb; H to 1 Si", "I*": "I to 1 Si", "HI*": "I to 1 Si", "SiH3*": "Si to 1 Nb and 1 Si; H to 1 Nb"}, "along_the_path": {"before": {"eV_against_the_top_on_the_structures_mesh": -1.02, "parting_Si1–H3_Å": 1.67, "forming_H3–I6_Å": 2.86, "bonded": "Si to 2 Nb and 1 Si; H to 1 Nb (×2); I to 1 Si"}, "top": {"eV_against_the_top_on_the_structures_mesh": 0.0, "parting_Si1–H3_Å": 2.32, "forming_H3–I6_Å": 1.74, "bonded": "Si to 2 Nb and 1 Si; H to 1 Nb; I to 1 Si"}, "after": {"eV_against_the_top_on_the_structures_mesh": -0.18, "parting_Si1–H3_Å": 2.9, "forming_H3–I6_Å": 1.66, "bonded": "Si to 2 Nb and 1 Si; H to 1 Nb"}}, "at_the_top": {"bonds_to_the_slab_Å": {"Si1–Nb(s)": [2.69, 2.78], "Si1–Si(s)": [2.7], "H4–Nb(s)": [1.91], "I6–Si(s)": [2.98]}, "own_bonds_Å": {"Si1–H2": 1.49, "Si1–H4": 1.65, "Si1–H5": 1.5, "H3–I6": 1.74}, "bader_charge_e": -0.39, "bader_charges_e": {"Si1": 1.51, "H2": -0.65, "H3": -0.05, "H4": -0.58, "H5": -0.62, "I6": 0.0}, "work_function_eV": {"the_layer_alone": 4.75, "with_it": 5.02}, "wavenumbers_cm-1": "144i 39 52 138 183 225 264 384 445 512 658 687 938 1167 1309 1455 2105 2149", "to_the_nearest_spectators_Å": ["H2–I(l) 2.70", "Si1–I(l) 3.68", "I6–I(l) 3.70"], "structure_Å": "Si1 0.00 0.00 1.09; H2 -1.18 -0.65 1.72; H3 -0.46 2.27 1.27; H4 1.05 -1.27 1.01; H5 0.71 0.57 2.28; I6 -0.41 3.74 2.20; Nb(s) -0.20 1.31 -1.25; Nb(s) 1.22 -1.55 -0.87; Si(s) 2.17 0.81 -0.30; Si(s) 0.62 3.83 -0.59; I(l) -3.84 -0.93 1.34; I(l) -0.41 -3.38 2.48; I(l) -0.95 7.39 2.50"}}, "doubts": ["Some of these results are doubtful; see the notes after them."], "notes_on_the_results": {"doubts": ["In rev-vdW-DF2 1 of 2 starts of SiH4* on the clean face didn't stay as they were. The lowest of those became SiH3* + H*, 0.02 eV below the given state, which may be short-lived.", "In rev-vdW-DF2 1 of 5 starts of SiH3* didn't stay as they were. The lowest of those became SiH2* + H*, 0.06 eV above the given state, which may be short-lived."]}, "run_times": ["a search for a fragment's layers with the learned potential PET-MAD (103 atoms): 1,825 s on 16 vCPUs (AMD EPYC).", "anneals by molecular dynamics, and relaxations with a learned potential, and not DFT (95 atoms): 102 s on one shared H100.", "relaxations with a learned potential, and not DFT (95 atoms): 1 s on one shared H100.", "rev-vdW-DF2 relaxation of a slab in our DFT code, 5 runs (95 atoms): 98 to 130 s each on 16 vCPUs (AMD EPYC, Intel Xeon).", "rev-vdW-DF2 single point on a slab in our DFT code, with a search for lower electronic states, 3 runs (95 to 101 atoms): 25 to 353 s each on 16 vCPUs (AMD EPYC, Intel Xeon).", "a search for a fragment's poses with the learned potential PET-MAD (92 atoms): 183 s on 16 vCPUs (AMD EPYC).", "a search for a step's saddles with the learned potential PET-MAD, 2 runs (93 to 101 atoms): 1,722 to 2,101 s each on 16 vCPUs (AMD EPYC, Intel Xeon).", "a search for a fragment's poses among spectators with the learned potential PET-MAD (100 atoms): 1,121 s on 16 vCPUs (AMD EPYC).", "rev-vdW-DF2 search for a saddle and its ends in our DFT code, with the learned potential PET-MAD choosing the steps (101 atoms): 876 s on 16 vCPUs (AMD EPYC).", "r²SCAN+rVV10 single point on a slab in our DFT code, with a search for lower electronic states, 2 runs (95 to 101 atoms): 170 to 175 s each on 16 vCPUs (AMD EPYC).", "optB88-vdW single point on a slab in our DFT code, with a search for lower electronic states, 2 runs (95 to 101 atoms): 76 to 239 s each on 16 vCPUs (AMD EPYC, Intel Xeon).", "RPBE single point on a slab in our DFT code, with a search for lower electronic states, 2 runs (95 to 101 atoms): 53 to 59 s each on 16 vCPUs (AMD EPYC, Intel Xeon).", "rev-vdW-DF2 force constants of an adsorbate by finite differences in our DFT code (101 atoms): 537 s on 16 vCPUs (AMD EPYC)."]}